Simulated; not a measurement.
{"formula": "BaCaMgAsP", "space_group": "Cmc2_1", "property": "point defect", "of": {"defect": "La on Ca's site"}, "method": {"name": "DD-RSH-CAM supercell at one k-point, with the atoms held where r²SCAN+rVV10 left them after a search in PBEsol, and corrected for its size", "program": "VASP 6.6.1, with our DFT code for the band gap and the permittivities, and pydefect 0.10.1 for the correction", "known_error": "Seventeen donors' levels were 0.19 eV from measured ones on average, but the six deeper than 0.1 eV were 0.4 off and the worst 1.7."}, "notes": ["Charges from +1 to −1 were calculated, in a supercell of 50 atoms whose images lie 11.3 Å apart. There, at one mean-value k-point, away from Γ, VASP relaxed ten defect structures with PBEsol, and then, with r²SCAN+rVV10, the best at each charge that the defect held. A relaxation stops, often at its first step in the second functional, once it is predicted to gain under 4 meV more in the first or 8 meV in the second, and that gain is counted. One that runs out of steps may have up to 50 meV left. The size correction (after Kumagai and Oba) uses a static permittivity of 14.7 to 17.4 by axis.", "Only the nearest neighbours are listed, so longer bonds may be left out.", "A shallow level's depth isn't the hybrid's own, since the model takes its mass and permittivity from the study in r²SCAN."], "caution": "Some of these results are doubtful; see the notes after them.", "structure": {"cell": {"a": 4.394, "b": 17.381, "c": 7.118}, "sites": [["Ba", "4a", 0, 0.2018, 0], ["Ca", "4a", 0, 0.0287, 0.309], ["Mg", "4a", 0, 0.4066, 0.1412], ["As", "4a", 0, 0.4443, 0.5171], ["P", "4a", 0, 0.1613, 0.5511]], "relaxed_in": "r²SCAN+rVV10", "starting_structure": "a calculated one from the Open Quantum Materials Database"}, "values": {"host_band_gap_eV": 1.46, "stable_charges": [1, 0], "further_charges_may_be_stable": true, "transition_levels": [{"charges": "+1/0", "above_valence_band_eV": 1.45, "below_conduction_band_eV": 0.02, "kind": "shallow donor"}]}, "ground_state": {"method": "r²SCAN+rVV10", "program": "our DFT code", "energy_above_hull_meV_per_atom": 4, "magnetic_order": "none"}, "notes_on_the_results": {"notes": ["VASP then ran DD-RSH-CAM on two of the defect's structures and on the perfect cell, with the atoms held. Those are the states that were stable in r²SCAN or might become so, with any other spin that lay lowest in PBEsol but that neither of the two could hold, and the hybrid hasn't tested any other charge. The valence-band top is the perfect cell's highest level, moved by r²SCAN's step from its k-point to the true top, and the gap of 1.5 eV is DD-RSH-CAM's by our DFT code. DD-RSH-CAM's share of exact exchange falls from 100% at short range to 13% at long range, which is the inverse of the crystal's electronic permittivity, and is half way between at 0.4 Å.", "As the Fermi level rises through the gap, the defect's charge goes from +1 to 0. (+1/0) is shallow: no deeper state of its electron was found, and a hydrogen-like model with a calculated band mass of 0.36 free-electron masses binds it by roughly 0.019 eV. No negative state was found to be stable in the gap.", "Counting from the valence-band top, the study from r²SCAN+rVV10's energies, in HSE06's gap of 1.3 eV, has (+1/0) shallow, about 0.019 eV from the conduction-band bottom by a hydrogen-like model.", "At a charge of +1, it has 1 P at 2.88 Å, 4 As at 3.04 to 3.08 Å and 4 Mg at 3.34 to 3.49 Å, where Ca had 1 P at 2.88 Å, 4 As at 3.03 to 3.06 Å and 4 Mg at 3.28 to 3.42 Å.", "In DD-RSH-CAM some of the charge is in a band at a charge of 0, so that state is left out.", "Where La has a partly filled d or f shell, its levels are less sure, since its structures and spins come from semilocal functionals, and a hybrid too can misplace such a shell. At a charge of −1 the extra electrons spread widely from each of the search's usual starting structures that settled in PBEsol, whose conduction band lies too low. So four distorted starting structures were relaxed again at a k-point where that band lies 0.25 eV higher. None gave a settled structure with those electrons localised in the gap. A DX centre isn't ruled out.", "These further numbers aren't settled. A state at a charge of 0 isn't counted, since some of the charge is in a band. If it is counted, then by DD-RSH-CAM's own states, at +1 and 0, (+1/0) lies 0.05 eV inside the conduction band. The energy of so spread an electron depends on the cell. At its one k-point, the perfect crystal's lowest empty level lies 0.51 eV above the conduction-band bottom, and the electron gains up to 0.21 eV by exchange with itself.", "The remaining notes are on the crystal's structure and ground state.", "At its size, the gap in r²SCAN+rVV10 is typically 20 to 40% too narrow, by our tests, and can be under half the real one."]}, "run_times": {"this_property": ["Our DFT code, r²SCAN DFPT permittivity and Born charges with their ground state (10 atoms, 120 k-points, further k-points of its own for the field's response): 30 s on 16 vCPUs (AMD EPYC).", "Our DFT code, RPA@r²SCAN dielectric matrix at one q-point with its ground state (10 atoms, 4 k-points, 1,134 empty bands, 150 eV screening cutoff): 48 s on 16 vCPUs (Intel Xeon).", "Our DFT code, DD-RSH-CAM single point (10 atoms, 48 k-points): 71 s on 16 vCPUs (Intel Xeon).", "Our DFT code, DD-RSH-CAM's screened stand-in single point with band energies (10 atoms, 48 k-points, bands at 3 k-points): 1.8 min on 16 vCPUs (Intel Xeon).", "Our DFT code, r²SCAN single point, 2 runs (10 atoms): 15 s (40 k-points) and 27 s (162 k-points) on 4 vCPUs (AMD EPYC).", "Our DFT code, r²SCAN single point with band energies, 2 runs (10 atoms, 40 k-points): 12 s (bands at 8 k-points) and 29 s (bands at 63 k-points) on 4 vCPUs (AMD EPYC).", "Our DFT code, HSE06 single point with band energies (10 atoms, 48 k-points, bands at 2 k-points): 2.2 min on 16 vCPUs (Intel Xeon).", "Our DFT code, r²SCAN single point with band energies (10 atoms, 80 k-points, bands at 4 k-points): 15 s on 4 vCPUs (Intel Xeon).", "Our DFT code, r²SCAN DFPT Γ-point phonons, permittivity and Born charges with their ground state (10 atoms, 120 k-points, further k-points of its own for the field's response): 2.9 min on 16 vCPUs (Intel Xeon).", "pydefect, finite-size charge corrections, 10 runs: 2 to 3 s each on 4 vCPUs (Intel Xeon), summing to 21 s.", "Its runs, timed or not, include those on the perfect crystal, and the semilocal search for the defect's structures."]}}